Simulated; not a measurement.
{"formula": "Sr2Au9Bi", "space_group": "R-3m", "property": "plasma frequency and Fermi velocity", "method": {"name": "r²SCAN", "program": "The DFT code and BoltzTraP2 26.3.1", "known_error": "In our tests on 28 metals, its plasma frequencies missed the measured ones by 13% in the median and were mostly too high, most of all in the magnets Fe and FeSn, at 1.7 and 2.6 times the measured."}, "notes": ["BoltzTraP2 interpolated the bands from 213 irreducible k-points. The sums over the Fermi surface are at 300 K, without spin–orbit coupling. The plasma frequency is Drude's, unscreened. All electrons are taken to have one mean free path λ, which isn't calculated. Correlations that make electrons heavier are left out."], "structure": {"cell": {"a": 5.733, "c": 27.411}, "sites": [["Sr", "6c", 0, 0, 0.365], ["Au", "3a", 0, 0, 0], ["Au", "6c", 0, 0, 0.1671], ["Au", "18h", 0.1644, 0.8356, 0.7494], ["Bi", "3b", 0, 0, 0.5]], "relaxed_in": "r²SCAN", "starting_structure": "a calculated one from the Alexandria database"}, "values": {"plasma_frequency_eV": 3.6, "rms_fermi_velocity_1e5_m_per_s": 7.09, "resistivity_times_mean_free_path_1e-16_ohm_m2": 27.6, "lowest_plasma_frequency_eV": 3.18, "highest_plasma_frequency_eV": 4.33, "resistivity_times_mean_free_path_along_best_axis_1e-16_ohm_m2": 20.0, "resistivity_times_mean_free_path_along_worst_axis_1e-16_ohm_m2": 34.1}, "ground_state": {"method": "r²SCAN", "program": "dft", "energy_above_hull_meV_per_atom": 93, "magnetic_order": "none"}, "notes_on_the_results": {"notes": ["The plasma frequency is 3.18 eV in the ab plane and 4.33 along c, with a root mean square of 3.60. On their own k-mesh, these sums have 0.21 states per eV and atom at the Fermi level.", "The resistivity times λ is 34.1 × 10⁻¹⁶ Ω m² in the ab plane and 20.0 along c, with a harmonic mean of 27.6."]}, "run_times": {"this_property": ["r²SCAN single point with band energies (12 atoms, 196 k-points, bands at 35 k-points): 24 s on 4 vCPUs (Intel Xeon).", "r²SCAN single point with band energies, 4 runs (12 atoms, 196 k-points): from 21 s (bands at 98 k-points) to 58 s (bands at 320 k-points) on 16 vCPUs (Intel Xeon), summing to 2.2 min.", "BoltzTraP2, band interpolation and Boltzmann transport, 3 runs (12 atoms, 6 bands): from 3 s (35 irreducible k-points) to 4 s (213 irreducible k-points) on 4 vCPUs (AMD EPYC), summing to 11 s.", "Together these used 38 vCPU-minutes."]}}